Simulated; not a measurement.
{"formula": "Ba2H3Br", "space_group": "P-3m1", "property": "Seebeck coefficient against doping and temperature", "of": {"carriers": "electrons"}, "method": {"name": "Boltzmann equation at a constant relaxation time, on r²SCAN's bands with spin–orbit coupling", "program": "The DFT code and BoltzTraP2 26.3.1", "known_error": "In our only tests with gaps over 1 eV in r²SCAN, on three oxides and TiCoSb, whose gaps reach 2.2 eV, it fell short of all 14 measured coefficients, typically by a third."}, "notes": ["BoltzTraP2 interpolated the bands from 184 k-points that symmetry leaves distinct, and misses further points near the edges by about 1 meV.", "Each mass is that of one parabolic band with as many electrons and the same conductivity or Seebeck coefficient.", "The values without an axis are for grains of all orientations side by side.", "While one sign of carrier conducts, the coefficient depends on how the relaxation time changes with energy, and not on its length. The second set of values has scattering in proportion to the density of states, which in doped crystals missed measurements by more, nearly always falling short, and sometimes had the wrong sign.", "Doping only moves the Fermi level in the static crystal's bands, which is crude at 10²¹ per cm³. Phonon drag and polarons are left out, and whether the crystal can be so doped or so heated isn't calculated.", "The remaining notes are on the crystal's structure and ground state.", "The gap in r²SCAN is typically 20 to 30% too narrow, by our tests."], "caution": "Some of these results are doubtful; see the notes after them.", "structure": {"cell": {"a": 4.457, "c": 7.623}, "sites": [["Ba", "2d", "1/3", "2/3", 0.1967], ["H", "1a", 0, 0, 0], ["H", "2d", "1/3", "2/3", 0.8481], ["Br", "1b", 0, 0, 0.5]], "relaxed_in": "r²SCAN", "starting_structure": "a measured one from the Crystallography Open Database"}, "values": {"net_doping_per_cm3": [1e+18, 1e+19, 1e+20, 1e+21], "seebeck_coefficient_microvolt_per_K": {"300 K": [-526, -329, -148, -43], "600 K": [-619, -421, -230, -88], "900 K": [-680, -482, -288, -129]}, "seebeck_coefficient_with_scattering_by_density_of_states_microvolt_per_K": {"300 K": [-476, -281, -110, -8], "600 K": [-566, -368, -180, -24], "900 K": [-614, -416, -222, -49]}, "seebeck_coefficient_by_axis_microvolt_per_K": {"a": {"300 K": [-525, -329, -148, -41], "600 K": [-617, -420, -228, -81], "900 K": [-675, -477, -283, -120]}, "c": {"300 K": [-526, -330, -149, -45], "600 K": [-620, -423, -232, -96], "900 K": [-686, -489, -295, -140]}}, "conductivity_over_relaxation_time_1e18_per_ohm_m_s": {"300 K": [0.052, 0.52, 5.1, 47], "600 K": [0.05, 0.5, 5.0, 45], "900 K": [0.047, 0.47, 4.7, 41]}, "conductivity_over_relaxation_time_by_axis_1e18_per_ohm_m_s": {"a": {"300 K": [0.046, 0.46, 4.5, 42], "600 K": [0.044, 0.44, 4.4, 39], "900 K": [0.041, 0.41, 4.1, 35]}, "c": {"300 K": [0.063, 0.63, 6.2, 58], "600 K": [0.061, 0.61, 6.1, 57], "900 K": [0.059, 0.59, 5.9, 54]}}, "fermi_level_above_the_conduction_band_bottom_eV": {"300 K": [-0.09, -0.03, 0.05, 0.26], "600 K": [-0.24, -0.12, 0.01, 0.25], "900 K": [-0.42, -0.24, -0.05, 0.21]}, "conductivity_mass_in_electron_masses": {"300 K": [0.54, 0.55, 0.55, 0.6], "600 K": [0.56, 0.56, 0.57, 0.63], "900 K": [0.6, 0.6, 0.6, 0.68]}, "seebeck_mass_in_electron_masses": {"300 K": [1.3, 1.3, 1.3, 1.4], "600 K": [1.3, 1.3, 1.3, 1.5], "900 K": [1.4, 1.4, 1.4, 1.6]}, "highest_power_factor_over_relaxation_time_1e10_W_per_m_K2_s": {"300 K": 11, "600 K": 35, "900 K": 69}, "doping_at_that_power_factor_per_cm3": {"300 K": 1e+20, "600 K": 1e+21, "900 K": 1e+21}, "seebeck_coefficient_at_that_power_factor_microvolt_per_K": {"300 K": -130, "600 K": -88, "900 K": -129}, "with_a_coefficient_of_at_least_100_microvolt_per_K": {"highest_power_factor_over_relaxation_time_1e10_W_per_m_K2_s": {"600 K": 34}, "doping_at_that_power_factor_per_cm3": {"600 K": 7e+20}, "seebeck_coefficient_at_that_power_factor_microvolt_per_K": {"600 K": -102}}, "gap_of_these_bands_eV": 2.65}, "ground_state": {"method": "r²SCAN", "program": "dft", "energy_above_hull_meV_per_atom": 0, "magnetic_order": "none"}, "notes_on_the_results": {"notes": ["The bands have a gap of 2.65 eV, against a gap of 2.65 eV without spin–orbit coupling.", "Within 0.3 eV of their bottom, the conduction bands have minima at L (3 valleys). Valleys with a barrier of under 15 meV between them count as one.", "The highest power factor is sought among the dopings of 10¹⁷ to 10²¹ per cm³ that give the coefficient the carriers' own sign, and leave the Fermi level within 0.5 eV of the gap. At 600 and 900 K it is still rising at one of those limits. At 600 K its coefficient is under 100 μV/K in size, so the carriers' own conduction of heat would leave a poor thermoelectric."]}, "run_times": {"this_property": ["r²SCAN+SOC single point with band energies, 3 runs (6 atoms, 75 k-points): from 5 s (bands at 44 k-points) to 9 s (bands at 123 k-points) on 16 vCPUs (AMD EPYC), summing to 20 s.", "BoltzTraP2, band interpolation and Boltzmann transport (6 atoms, 6 bands, 184 irreducible k-points): 6 s on 4 vCPUs (AMD EPYC).", "BoltzTraP2, band interpolation and search for valleys (6 atoms, 6 bands, 184 irreducible k-points): 4 s on 4 vCPUs (AMD EPYC).", "Together these used 6.0 vCPU-minutes."]}}